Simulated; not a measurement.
{"formula": "InSiP3", "space_group": "Pnma", "property": "point defect", "of": {"defect": "P vacancy", "site": ["P", "8d", 0.0968, 0.0665, 0.5927]}, "method": {"name": "DD-RSH-CAM supercell at one k-point, with the atoms held where r²SCAN left them after a search in PBEsol, and corrected for its size", "program": "VASP 6.6.1, with our DFT code for the band gap and the permittivities, and pydefect 0.10.1 for the correction"}, "notes": ["Only the nearest neighbours are listed, so longer bonds may be left out."], "caution": "Some of these results are doubtful; see the notes after them.", "values": {"host_band_gap_eV": 0.46, "stable_charges": null, "transition_levels": [{"charges": "+1/-1", "above_valence_band_eV": null, "below_conduction_band_eV": null}]}, "structure": {"cell": {"a": 6.124, "b": 10.182, "c": 6.58}, "sites": [["In", "4a", 0, 0, 0], ["Si", "4c", 0.0005, 0.25, 0.4199], ["P", "4c", 0.1296, 0.25, 0.1011], ["P", "8d", 0.0968, 0.0665, 0.5927]], "relaxed_in": "r²SCAN", "starting_structure": "a calculated one from the Alexandria database"}, "ground_state": {"method": "r²SCAN", "program": "our DFT code", "energy_above_hull_meV_per_atom": 19, "magnetic_order": "none"}, "notes_on_the_results": {"notes": ["Charges from +3 to −1 were calculated, in a supercell of 80 atoms whose images lie 12.2 Å apart. There, at one mean-value k-point, away from Γ, VASP relaxed 16 defect structures with PBEsol, and then, with r²SCAN, the best at each charge that the defect held. A relaxation stops, often at its first step in the second functional, once it is predicted to gain under 4 meV more in the first or 8 meV in the second, and that gain is counted. One that runs out of steps may have up to 50 meV left. The size correction (after Kumagai and Oba) uses a static permittivity of 19 to 27 by axis. Of two sites it is on the one that is lowest at a charge of +1, by 0.01 eV in PBEsol. Its other charges were started only there, and on another site its levels may differ.", "VASP then ran DD-RSH-CAM on two of the defect's structures and on the perfect cell, with the atoms held. Those are the states that were stable in r²SCAN or might become so, and the hybrid hasn't tested any other charge. The valence-band top is the perfect cell's highest level, moved by r²SCAN's step from its k-point to the true top, and the gap of 0.5 eV is DD-RSH-CAM's by our DFT code. DD-RSH-CAM's share of exact exchange falls from 100% at short range to 8% at long range, which is the inverse of the crystal's electronic permittivity, and is half way between at 0.4 Å.", "As the Fermi level rises through the gap, the defect's charge seems to go from +1 to −1. (+1/−1) isn't settled: at a charge of 0, its hole might trap itself in so polar a crystal, and no distortion that would trap it was calculated. Whatever that state's energy, the charges +1 and −1 cross 0.07 eV above the valence-band top and 0.39 eV below the conduction-band bottom, so the acceptor level is at least that deep. The charge of +1 may not be stable at all, since the state at a charge of 0 may lie lower.", "Counting from the valence-band top, the study from r²SCAN's energies, in HSE06's gap of 0.5 eV, has (+1/−1) unsettled at 0.13 eV. Not all of that study's levels are settled.", "At a charge of +1, its nearest P (at first 2.17 Å away) moves about 0.35 Å inwards, its nearest Si (at first 2.26 Å away) moves about 0.1 Å inwards, and its nearest In (at first 2.63 Å away) moves about 0.2 Å outwards. At a charge of −1, one P atom nearby moves 1.0 Å, to lie between two empty sites, and then has 2 Si at 2.42 to 2.49 Å and 3 In at 2.80 to 2.93 Å.", "Not every starting structure settled in the search for a distortion that traps an electron at a charge of +1, so a lower state at a charge of 0 may have been missed.", "The remaining notes are on the crystal's structure and ground state.", "In r²SCAN, a gap as narrow as this crystal's is often half the real one, or less."], "on_the_method": {"known_error": "This sort of defect wasn't checked systematically, but donors' levels deeper than 0.1 eV were 0.4 eV from measured ones on average, and anion vacancies' 0.2 eV."}}, "run_times": {"this_property": ["Our DFT code, r²SCAN DFPT permittivity and Born charges with their ground state (20 atoms, 90 k-points, 360-point k-mesh for the density and further k-points of its own for the field's response): 69 s on 16 vCPUs (AMD EPYC).", "Our DFT code, RPA@r²SCAN dielectric matrix at one q-point with its ground state (20 atoms, 2 k-points, 1,712 empty bands, 150 eV screening cutoff): 46 s on 16 vCPUs (AMD EPYC).", "Our DFT code, DD-RSH-CAM single point (20 atoms, 54 k-points): 37 s on 32 vCPUs (AMD EPYC).", "Our DFT code, DD-RSH-CAM's screened stand-in single point with band energies, 3 runs (20 atoms, 54 k-points): from 90 s (bands at 2 k-points) to 3.2 min (bands at 14 k-points) on 32 vCPUs, summing to 7.7 min.", "Our DFT code, r²SCAN single point (20 atoms, 24 k-points): 14 s on 4 vCPUs (Intel Xeon).", "Our DFT code, HSE06 single point with band energies, 3 runs (20 atoms, 54 k-points): from 1.9 min (bands at 2 k-points) to 6.5 min (bands at 14 k-points) on 32 vCPUs (Intel Xeon), summing to 13 min.", "Our DFT code, r²SCAN single point with band energies (20 atoms, 75 k-points, bands at 4 k-points): 19 s on 4 vCPUs (Intel Xeon).", "Our DFT code, r²SCAN DFPT Γ-point phonons, permittivity and Born charges with their ground state (20 atoms, 90 k-points, 360-point k-mesh for the density and further k-points of its own for the field's response): 3.6 min on 16 vCPUs (Intel Xeon).", "pydefect, finite-size charge corrections, 17 runs: 2 to 3 s each on 4 vCPUs, summing to 39 s.", "Its runs, timed or not, include those on the perfect crystal, and the semilocal search for the defect's structures."]}}